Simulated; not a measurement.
{"formula": "Cu2CdGeTeS3", "space_group": "Cm", "property": "point defect", "of": {"defect": "Fe on Cu's site"}, "method": {"name": "HSE06 supercell at one k-point, with the atoms held where r²SCAN left them after a search in PBEsol, and corrected for its size", "program": "VASP 6.6.1, with our DFT code for the band gap and the permittivities, and pydefect 0.10.1 for the correction", "known_error": "Twelve levels of V to Ni in five semiconductors, none an oxide or halide, lay 0.2 eV too near the valence band on average and up to 0.75."}, "notes": ["Charges from +3 to −1 were calculated, in a supercell of 48 atoms whose images lie 10.4 Å apart. There, at one mean-value k-point, away from Γ, VASP relaxed 25 defect structures with PBEsol, and then, with r²SCAN, the best at each charge that the defect held. A relaxation stops, often at its first step in the second functional, once it is predicted to gain under 4 meV more in the first or 8 meV in the second, and that gain is counted. One that runs out of steps may have up to 50 meV left. The size correction (after Kumagai and Oba) uses a static permittivity of 11.2 to 11.7 by axis, from our DFT code's perturbation theory with r²SCAN. That functional gives this crystal a direct gap of only 0.50 eV, so the permittivity is a rough one, from a coarse k-mesh that avoids the points of high symmetry.", "Where Fe has a partly filled d or f shell, its levels are less sure, since its structures and spins come from semilocal functionals, and a hybrid too can misplace such a shell.", "Only the nearest neighbours are listed, so longer bonds may be left out.", "The remaining notes are on the crystal's structure and ground state.", "r²SCAN puts Cu's and Ag's filled d levels too high, so such a compound's gap is typically 0.6 to 1.1 eV too narrow, and can close."], "structure": {"cell": {"a": 8.033, "b": 7.992, "c": 6.672, "beta": 125.58}, "sites": [["Cu", "4b", 0, 0.2234, 0], ["Cd", "2a", 0.4881, 0, 0.4547], ["Ge", "2a", 0.9656, 0, 0.4669], ["Te", "2a", 0.3575, 0, 0.7596], ["S", "2a", 0.8784, 0, 0.7346], ["S", "4b", 0.3474, 0.2754, 0.2073]], "relaxed_in": "r²SCAN", "starting_structure": "a calculated one from the Open Quantum Materials Database"}, "values": {"host_band_gap_eV": 1.2, "stable_charges": [1, 0], "transition_levels": [{"charges": "+1/0", "above_valence_band_eV": 1.15, "below_conduction_band_eV": 0.05}]}, "ground_state": {"method": "r²SCAN", "program": "our DFT code", "energy_above_hull_meV_per_atom": 41, "magnetic_order": "none"}, "notes_on_the_results": {"notes": ["VASP then ran HSE06 on three of the defect's structures and on the perfect cell, with the atoms held. Those are the states that were stable in r²SCAN or might become so, with any other spin that lay lowest in PBEsol but that neither of the two could hold, and the hybrid hasn't tested any other charge. The valence-band top is the perfect cell's highest level, moved by r²SCAN's step from its k-point to the true top, and the gap of 1.2 eV is HSE06's by our DFT code. These values leave out spin–orbit coupling, which hardly changes the ground state's gap.", "As the Fermi level rises through the gap, the defect's charge goes from +1 to 0. (+1/0) lies 1.15 eV above the valence-band top and 0.05 eV below the conduction-band bottom. No negative state was found to be stable in the gap.", "Counting from the valence-band top, the study from r²SCAN's energies, in the same gap, has (+1/0) at 0.92 eV.", "At a charge of +1, with four unpaired electrons and 94% of the atoms' spin on one Fe, it has 3 S at 2.32 to 2.35 Å and 1 Te at 2.64 Å, where Cu had 3 S at 2.29 to 2.32 Å and 1 Te at 2.58 Å. At a charge of 0, with three unpaired electrons and 97% of the atoms' spin on one Fe, it has 3 S at 2.29 to 2.34 Å and 1 Te at 2.61 Å, where Cu had 3 S at 2.29 to 2.32 Å and 1 Te at 2.58 Å.", "In HSE06 some of the charge is in a band at a charge of +3, so that state is left out."]}, "run_times": {"this_property": ["Our DFT code, r²SCAN single point (8 atoms, 60 k-points): 6 s on 4 vCPUs (AMD EPYC).", "Our DFT code, HSE06 single point with band energies (8 atoms, 80 k-points, bands at 1 k-point): 44 s on 16 vCPUs (AMD EPYC).", "Our DFT code, r²SCAN single point with band energies (8 atoms, 5×5×5 k-mesh, bands at 4 k-points): 11 s on 4 vCPUs (AMD EPYC).", "Our DFT code, r²SCAN DFPT permittivity and Born charges with their ground state (8 atoms, 48 k-points): 69 s on 16 vCPUs (AMD EPYC).", "Our DFT code, r²SCAN DFPT Γ-point phonons with their ground state (8 atoms, 48 k-points): 9.9 min on 16 vCPUs (AMD EPYC).", "pydefect, finite-size charge corrections, 29 runs: 1 to 3 s each on 4 vCPUs, summing to 63 s.", "Its runs, timed or not, include those on the perfect crystal, and the semilocal search for the defect's structures."]}}